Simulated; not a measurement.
{"formula": "PuFe2GeC", "space_group": "Cmcm", "property": "relaxed structure and formation energy", "method": {"name": "r²SCAN", "program": "dft", "known_error": "On compounds of Pa to Cm in our tests, with or without rVV10, it missed over 50 measured formation enthalpies by 0.07 to 0.08 eV per atom and 147 volumes by 2.2% on average."}, "notes": ["A learned potential took the relaxation's first steps, and DFT finished it. No distortion of lower symmetry was looked for, except any that an order of spins or orbitals brings, so the crystal may be unstable against one.", "The values with spin–orbit coupling rest on a further run, with no atom moved and the spins started along c. All the others leave it out. With Pa to Cm we haven't tested the coupling's effect on the formation energy against measurement, and it can differ much between functionals and between programs.", "The hull is built from a list of measured and predicted phases of these elements, in the same method. Most of those were relaxed by a learned potential and then loosely by DFT, which in a few left the potential's cell as it was.", "In our tests the cohesive energies of 22 transition metals missed by 0.4 eV per atom on average, and a compound carries its elements' errors in proportion.", "In our tests the cohesive energies of Th to Cm missed by up to 1 eV per atom.", "The density takes Pu's mass number as 244.", "The states at the Fermi level are averaged over about 0.1 eV.", "Our list of phases has no other structure of this formula, so none was compared.", "r²SCAN puts the magnetic metals Cr, Fe and Co too low in energy beside many of their compounds, so one that has been made can seem unstable, most of all where that element is among its competing phases. In our tests, the formation energies of CoSb, Co₂P, Zr₂Co, HfCo₂, FeGe, FeSi and Cr₃Si lay about 0.1 to 0.2 eV per atom above measured ones, but those of Pt's alloys with Cr or Fe (CrPt₃, FePt, FePt₃ and Fe₃Pt) lay about as far below.", "A partly filled 5f shell has several states in r²SCAN, and a calculation can end in one that is up to 0.1 eV per atom above the lowest, with another gap and another ranking of the magnetic orders. In our tests, r²SCAN's volumes for metals with moments on plutonium ran from 6% too small to 10% too large.", "The moments on plutonium are the spins alone, without the orbital moment, which opposes the spin and is usually as large or larger. The real moments on plutonium, and their order, may be quite different, and in many such metals they vanish. With five 5f electrons plutonium's real moment is about 1 μB at most, and with six it is zero, so a larger spin here doesn't mean a larger real moment.", "Plutonium has no stable isotope, so this crystal is radioactive.", "DFT can miss strong correlation in the 5f bands of plutonium, so the real states at the Fermi level may be quite different.", "r²SCAN can give a metal moments that are too large, or that the real one lacks, and can choose the wrong order."], "values": {"formation_energy_eV_per_atom": -0.238, "energy_above_hull_meV_per_atom": 49, "cohesive_energy_eV_per_atom": 5.05, "band_gap_eV": 0.0, "states_at_fermi_level_per_eV_per_atom": 0.94, "unenhanced_sommerfeld_coefficient_mJ_per_K2_per_mol_of_atoms": 2.21, "density_g_per_cm3": 10.17, "volume_Å3_per_atom": 14.39, "magnetic_order": "antiferromagnetic", "kind_of_order_is_decided_in_this_method": true, "net_moment_μB_per_formula_unit": 0.0, "formation_energy_with_spin_orbit_eV_per_atom": -0.254, "band_gap_with_spin_orbit_eV": 0.0, "states_at_fermi_level_with_spin_orbit_per_eV_per_atom": 0.86, "dimensions_of_bonding": 3, "is_polar": false, "nearest_neighbours_Å": {"Fe–C": 1.85, "Fe–Ge": 2.43, "Pu–C": 2.6}, "neighbours": {"Pu": "4 C at 2.60 Å, 3 Ge (1 at 3.00 and 2 at 3.06 Å), 10 Fe (4 at 3.17, 4 at 3.22 and 2 at 3.52 Å) and 4 Pu (2 at 3.63 and 2 at 3.73 Å)", "Fe": "1 C at 1.85 Å, 3 Ge (2 at 2.43 and 1 at 2.45 Å), 3 Fe (2 at 2.69 and 1 at 2.86 Å) and 4 Pu (2 at 3.17 and 2 at 3.22 Å)", "Ge": "6 Fe (4 at 2.43 and 2 at 2.45 Å) and 3 Pu (1 at 3.00 and 2 at 3.06 Å)", "C": "2 Fe at 1.85 Å (180° apart) and 4 Pu at 2.60 Å [CFe₂Pu₄ octahedron]"}, "shortest_distances_of_other_pairs_Å": {"Ge–Ge": 3.63}, "lowest_mixture_of_other_formulas": [{"formula": "PuGe", "space_group": "Cmcm", "share_of_atoms": 0.4, "formation_energy_eV_per_atom": -0.718, "structure_is_by_analogy": true}, {"formula": "Fe", "share_of_atoms": 0.4}, {"formula": "C", "share_of_atoms": 0.2}], "energy_above_that_mixture_meV_per_atom": 49}, "structure": {"cell": {"a": 3.631, "b": 10.919, "c": 7.257}, "sites": [["Pu", "4c", 0, 0.4603, 0.25], ["Fe", "8f", 0, 0.1662, 0.0528], ["Ge", "4c", 0, 0.7351, 0.25], ["C", "4a", 0, 0, 0]], "relaxed_in": "r²SCAN", "before_relaxation": {"source": "a calculated one from the Alexandria database", "left_out_as_compressed": true, "compared_with": "the relaxed cell, which is over 3% larger"}}, "notes_on_the_results": {"notes": ["Through its 4 C, Pu shares edges with 4 Pu, and corners with 4 Pu (Pu–C–Pu 180°). That count leaves out Fe and Ge.", "The formation energy is relative to distorted δ-Pu (not its usual form, antiferromagnetic in r²SCAN, unlike the real metal), ferromagnetic bcc Fe, diamond Ge and graphite."]}, "run_times": {"relaxation_and_ground_state": ["The learned potential PET-OMat, first guess at the structure, which DFT may not use (10 atoms): 10 s on 4 vCPUs (AMD EPYC).", "r²SCAN single point, 14 runs (10 atoms, spin-polarised): from 22 s (72 k-points) to 76 s (240 k-points, light settings) on 4 vCPUs (AMD EPYC), summing to 12 min.", "r²SCAN single point, 18 runs (spin-polarised): from 19 s (10 atoms, 240 k-points, light settings) to 2.4 min (20 atoms, 150 k-points, light settings) on 16 vCPUs (AMD EPYC), summing to 15 min.", "r²SCAN relaxation, 9 runs (spin-polarised): from 30 s (10 atoms, 300 k-points, 4 steps) to 4.0 min (20 atoms, 144 k-points, 9 steps) on 16 vCPUs (AMD EPYC), summing to 22 min.", "r²SCAN single point with band energies (20 atoms, 300 k-points, bands at 167 k-points, spin-polarised): 2.2 min on 16 vCPUs (AMD EPYC).", "r²SCAN single point with density of states (20 atoms, 72 k-points, 576-point k-mesh for the density of states, spin-polarised): 2.6 min on 16 vCPUs (AMD EPYC).", "r²SCAN+SOC single point with density of states (20 atoms, 72 k-points, 576-point k-mesh for the density of states): 9.6 min on 16 vCPUs (AMD EPYC).", "Together these used 14 vCPU-hours."]}}